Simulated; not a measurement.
{"formula": "C16H14N2O", "space_group": "P2_1/m", "property": "refractive index and optical absorption", "method": {"name": "r²SCAN+rVV10 by independent particles, moved to HSE06's gap, without excitons, local fields, phonons or spin–orbit coupling", "program": "dft", "known_error": "In our tests on three crystals of molecules or rare-gas atoms the refractive index was 6 to 9% too high, partly because their relaxed cells are denser than the measured ones."}, "notes": ["Local fields, which are strong in a molecule or a molecular ion, would lower the index most along its bonds, and can halve the birefringence, though they hardly changed a carbonate's.", "The onsets rest on HSE06's gap, which is too narrow in such crystals, and leave out excitons, which lower a real edge and so take back much of that error, or reverse it. In our two tests, that gap lay 0.3 and 0.4 eV above the measured edge of absorption."], "caution": "The crystal's structure or ground state is in some doubt; see the notes after the results.", "structure": {"cell": {"a": 8.9, "b": 6.711, "c": 10.368, "beta": 97.2}, "sites": [["C", "2e", 0.0113, 0.25, 0.0566], ["C", "2e", 0.0317, 0.25, 0.3], ["C", "2e", 0.0419, 0.25, 0.828], ["C", "2e", 0.1057, 0.25, 0.9579], ["C", "2e", 0.2483, 0.25, 0.1688], ["C", "2e", 0.2609, 0.25, 0.0232], ["C", "2e", 0.3927, 0.25, 0.8473], ["C", "2e", 0.3868, 0.25, 0.5779], ["C", "2e", 0.7941, 0.25, 0.8984], ["C", "2e", 0.8112, 0.25, 0.6587], ["C", "2e", 0.8555, 0.25, 0.0287], ["C", "2e", 0.8846, 0.25, 0.7973], ["C", "4f", 0.3967, 0.0697, 0.7806], ["C", "4f", 0.3925, 0.071, 0.6462], ["H", "2e", 0.1241, 0.25, 0.3795], ["H", "2e", 0.1134, 0.25, 0.7508], ["H", "2e", 0.3826, 0.25, 0.4729], ["H", "2e", 0.672, 0.25, 0.8742], ["H", "2e", 0.7833, 0.25, 0.1052], ["H", "2e", 0.8955, 0.25, 0.5907], ["H", "4f", 0.0385, 0.6174, 0.6934], ["H", "4f", 0.2616, 0.6192, 0.361], ["H", "4f", 0.3962, 0.5694, 0.595], ["H", "4f", 0.4071, 0.5684, 0.835], ["O", "2e", 0.351, 0.25, 0.2578], ["N", "2e", 0.0964, 0.25, 0.1794], ["N", "2e", 0.3905, 0.25, 0.9829]], "relaxed_in": "r²SCAN+rVV10", "starting_structure": "a measured one from the Crystallography Open Database"}, "values": {"refractive_index_at_long_wavelengths": 1.82, "electronic_permittivity": 3.31, "refractive_index_at_589_nm": 1.9, "refractive_index_at_589_nm_by_polarisation": {"along b": 1.7, "nearly perpendicular to the bc plane": 1.98, "at 10° from c": 2.01}, "birefringence_at_long_wavelengths": 0.257, "birefringence_at_589_nm": 0.312, "abbe_number": null, "onset_of_direct_absorption_at_1_per_μm_eV": 2.42, "onset_above_band_gap_eV": 0.01, "onset_of_direct_absorption_at_10_per_μm_eV": 4.19, "direct_absorption_at_589_nm_per_μm": 0, "efficiency_of_an_ideal_solar_cell_0.5_μm_thick_by_direct_absorption_percent": 11.2}, "ground_state": {"method": "r²SCAN+rVV10", "program": "dft", "energy_above_hull_meV_per_atom": 185, "magnetic_order": "none"}, "notes_on_the_results": {"notes": ["Every transition is moved up by 0.77 eV, which makes the least direct gap 2.42 eV, as in HSE06. That is also its band gap, to within 0.02 eV.", "The transition across r²SCAN+rVV10's least direct gap, at Γ, is weak: its Kane energy 2|p|²/m is 0.10 eV, as a mean over polarisations. The first transition at that point whose mean Kane energy is 1 eV or more lies 1.81 eV higher.", "Some polarisation reaches 1 per μm at 2.42 eV, and at 3.75 eV all of them do, a spread of 1.34 eV. The first polarisation lies at 40° from a and the last nearly perpendicular to the bc plane, 43° apart.", "Up to 9 eV, the mean ε₂, smoothed by 0.1 eV, has 6 peaks, of which the lowest in energy and the most prominent are 0.31 at 2.6 eV, 3.2 at 4.3 eV, 6.2 at 5.8 eV and 3.8 at 6.3 eV.", "The mean index rises by 0.0309 from 656 to 486 nm, for an Abbe number of 29.1, which doesn't count, since the crystal absorbs at or near those wavelengths.", "Sunlight (AM1.5G) offers 7.4 mA/cm² above the band gap of 2.41 eV, of which a film 500 nm thick on a mirror, with no reflection at its front, absorbs 5.8. With only the radiative loss of a perfect absorber with that gap, a film's efficiency would be 11.2%.", "The remaining notes are on the crystal's structure and ground state.", "In our tests on crystals of molecules, so narrow a gap in r²SCAN+rVV10 was typically 25 to 40% narrower than HSE06's, which may itself be too narrow."]}, "run_times": {"this_property": ["HSE06 single point with band energies (66 atoms, 18 k-points, bands at 6 k-points): 44 s on 32 vCPUs (AMD EPYC).", "r²SCAN+rVV10 single point with independent-particle optics (66 atoms, 32 k-points, 16-point k-mesh for the optics, 247 bands, k·p interpolation between the k-points): 33 s on 16 vCPUs (AMD EPYC).", "r²SCAN+rVV10 single point with independent-particle optics (66 atoms, 32 k-points, 1 k-point for the optics, 84 empty bands): 19 s on 16 vCPUs (AMD EPYC).", "Together these used 37 vCPU-minutes."]}}